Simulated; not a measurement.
{"formula": "MnPdSb4", "space_group": "P2/m", "property": "magnetic ground state among collinear orders", "method": {"name": "r²SCAN", "program": "dft", "known_error": "On metals of V to Ni other than oxides and halides in our tests, it told rightly whether a magnet has a net moment or is an antiferromagnet in 82 of 96, made strong magnets' net moments 14% too large on average, and gave moments to 13 of 22 that have no magnetic order. Its competing phases and elements may have used any of our builds. Put on one zero, their energies agreed within 0.13 meV per atom in nine of ten, but about one magnetic run in fifty ended in another state."}, "notes": ["The moments are spins alone, and a site's is that within a sphere whose radius is about 0.4 of its atom's shortest bond.", "A label such as Sb1 counts that element's sites, in the structure's order.", "The values with spin–orbit coupling rest on a further run, with no atom moved and the spins started along c. All the others leave it out.", "Plain r²SCAN's moments in the antiferromagnetic metals that we tested were about right where the measured ones are large, but 1 to 2 μB too high where those are about 2 μB or less. Plain r²SCAN also gives moments, small or large, to many metals that have no magnetic order."], "caution": "Some of these results are doubtful; see the notes after them.", "values": {"magnetic_order": "antiferromagnetic", "kind_of_order_is_decided_in_this_method": true, "net_moment_μB_per_formula_unit": 0.0, "site_moments_μB": {"Mn": [3.46, -3.46], "Sb1": [0.07, -0.07], "Sb2": [0.1, -0.1]}, "with_spin_orbit": {"sizes_of_spin_moments_μB": {"Mn": 3.45}}, "without_it_on_the_same_k_points": {"sizes_of_spin_moments_μB": {"Mn": 3.44}}, "list_of_orders": [{"order": "the ground state's order (spins opposed in none of the Mn–Mn pairs at 3.97 Å, all at 5.45 Å and all at 6.66 Å)", "energy_meV_per_magnetic_atom": -74}, {"order": "spins opposed in none of the Mn–Mn pairs at 3.97 Å, all at 5.45 Å and none at 6.66 Å", "energy_meV_per_magnetic_atom": -36}, {"order": "spins opposed in all of the Mn–Mn pairs at 3.97 Å, none at 5.45 Å and all at 6.66 Å", "energy_meV_per_magnetic_atom": -12.6}, {"order": "spins opposed in none of the Mn–Mn pairs at 3.97 Å, none at 5.45 Å and all at 6.66 Å", "energy_meV_per_magnetic_atom": -6.5}, {"order": "parallel spins", "energy_meV_per_magnetic_atom": 0}]}, "structure": {"cell": {"a": 5.494, "b": 3.948, "c": 6.66, "beta": 89.76}, "sites": [["Mn", "1a", 0, 0, 0], ["Pd", "1h", 0.5, 0.5, 0.5], ["Sb", "2m", 0.2042, 0, 0.6322], ["Sb", "2n", 0.2956, 0.5, 0.1356]], "relaxed_in": "r²SCAN", "starting_structure": "a calculated one, made by putting other elements into a structure from the Materials Project or the Crystallography Open Database and relaxing it with the learned potential PET-OMat"}, "ground_state": {"method": "r²SCAN", "program": "dft", "energy_above_hull_meV_per_atom": 29}, "notes_on_the_results": {"notes": ["By their coarse meshes of k-points, the list's energies can be several meV off.", "The crystal's relaxation moved far from the starting structure.", "Spins are parallel out to 3.95 Å, and opposed in all of the Mn–Mn pairs at 5.49 Å and in all at 6.66 Å. The spins form alternating (101) layers, 4.2 Å apart.", "This is the lowest state found from 12 collinear starts. The list's distances and energies, per Mn, are from rougher runs with fewer k-points, on the structure relaxed from parallel spins. With the two compared states relaxed and with the full k-points, this state lies 78 meV per Mn below parallel spins. The list leaves out further states, from −2.7 up."]}}